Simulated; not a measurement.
{"formula": "ZrSiO4", "space_group": "I4_1/amd", "property": "relaxed structure and ground state", "method": {"name": "vdW-DF2", "program": "VASP 6.6.1", "in_general": "The crystal is relaxed with density functional theory in VASP, a plane-wave PAW code, using vdW-DF2, a nonlocal van der Waals functional, with spin. DFT starts from a learned potential's guess (PET-MAD or PET-OMat) where that lies near the starting structure, and from the starting structure too where the guess goes far. A few collinear magnetic orders are tried wherever a moment survives, and the relaxation keeps the starting symmetry unless such an order lowers it. All this is at 0 K, for perfectly ordered crystals, without zero-point energy, spin–orbit coupling or a Hubbard U. VASP gives the energies, forces and stresses, and our own optimiser moves the atoms and the cell, with the stress corrected for the finite cutoff."}, "structure": {"origin_choice": 2, "cell": {"a": 6.735, "c": 6.123}, "sites": [["Zr", "4a", 0, 0.75, 0.125], ["Si", "4b", 0, 0.25, 0.375], ["O", "16h", 0, 0.0665, 0.1966]], "relaxed_in": "vdW-DF2", "starting_structure": "a measured one from the Crystallography Open Database", "before_relaxation": {"space_group": "I4_1/amd", "origin_choice": 2, "cell": {"a": 6.614, "c": 5.985}, "sites": [["Zr", "4a", 0, 0.75, 0.125], ["Si", "4b", 0, 0.25, 0.375], ["O", "16h", 0, 0.0658, 0.1954]]}}, "values": {"volume_Å3_per_atom": 11.57, "density_g_per_cm3": 4.38, "formation_energy_eV_per_atom": -3.386, "band_gap_eV": 4.43, "least_direct_gap_eV": 4.61, "magnetic_order": "none"}, "measured": ["Measured at an unlisted temperature: a = 6.604 Å and c = 5.978 Å (Kolesov et al., European Journal of Mineralogy, 2001; COD 9005518). The relaxed volume is 6.5% larger. In the measured cell, the relaxed fractional coordinates put every atom within 0.01 Å of its measured place.", "The calculation began from the structure of COD 9002555 (Finch et al., American Mineralogist 86, 681, 2001)."], "notes_on_the_results": {"notes": ["Relaxed ZrSiO₄: space group I4_1/amd, 12 atoms in the primitive cell, 11.57 Å³ per atom, 4.38 g/cm³", "Neighbours: Zr has 8 O (4 at 2.18 and 4 at 2.32 Å). Si has 4 O at 1.65 Å [SiO₄ tetrahedron, angles 97 to 116°]. O has 1 Si at 1.65 Å and 2 Zr at 2.18 and 2.32 Å. The shortest Zr–Si distance is 3.06 Å, Zr–Zr 3.70 Å and Si–Si 3.70 Å.", "Formation energy: −3.386 eV per atom, from hcp Zr (space group P6_3/mmc), Si (space group Fd-3m) and O₂ molecules.", "Magnetism: no moments survive from a start with parallel spins.", "Band gap (vdW-DF2): 4.43 eV, indirect, from Γ to a point near k = (0.44, 0.39, 0.47). The least direct gap is 4.61 eV, at Γ. Here k is in the reciprocal axes of the conventional cell."]}, "run_times": {"this_calculation": ["VASP, vdW-DF2 single point, 2 runs (12 atoms): 50 s (32 k-points, spin-polarised, light settings) and 54 s (192 k-points) on 16 vCPUs.", "The learned potential PET-OMat, finite-difference Hessian to precondition DFT's relaxation (12 atoms): 9 s on 4 vCPUs (AMD EPYC).", "VASP, vdW-DF2 relaxation (12 atoms, 32 k-points, 5 steps): 2.1 min on 16 vCPUs (Intel Xeon).", "VASP, vdW-DF2 single point with band energies (12 atoms, 4×4×4 k-mesh, bands at 77 k-points): 88 s on 16 vCPUs (AMD EPYC).", "Together these used 85 vCPU-minutes."]}}